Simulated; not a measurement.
{"property": "adsorption energy beyond DFT", "adsorbate": "AcOH", "adsorbate_name": "acetic acid", "adsorbate_formula": "C2H4O2", "surface": "bare Ru(0001)", "series": ["Adsorption of the carboxylic acids, RCOOH, on bare Ru(0001), changing the group R", "Adsorption of AcOH on the close-packed faces of bare metals, changing the metal", "Adsorption of AcOH on the metals, nitrides and oxides that meet in selective deposition, changing the surface", "Adsorption of AcOH on Ru(0001), changing how the surface is ended"], "definition": "The energy of the slab with one adsorbate, less those of the relaxed clean slab and the free adsorbate, so that a negative one means binding. It has no zero-point, thermal or spin–orbit term.", "slab": "The slab was cut from the bulk crystal, with 4 atomic layers. The lowest 2 are held at the bulk's places. Its cell has 64 Ru, and one adsorbate on one side, which is 0.99 per nm².", "structures": "A value beyond DFT is from single points on r²SCAN+rVV10's lattice and structures, and not at its own minimum. The structure with the adsorbate is the lowest found in which it stays whole, from poses that learned potentials proposed. 1 of its O is bonded to 1 Ru of the surface.", "methods": {"RPA": "Exact exchange and the RPA's correlation on PBEsol's orbitals, with PAW, cutoffs of 570 eV for the orbitals and 200 eV for the response, and the DFT code's own corrections for that cutoff and for the mesh. It takes the whole slab, without spin, in a cell 24 Å high, with a shifted 2×2 mesh, and the free adsorbate in a box. The slab has Fermi–Dirac smearing of 0.1 eV.", "the functionals": "Plane-wave PAW DFT, with a dipole correction and Gaussian smearing of 0.2 eV, extrapolated to none. r²SCAN+rVV10 relaxed the slabs at a cutoff of 570 eV with a shifted 2×2 mesh, and their energies are single points with a shifted 3×3 mesh. rev-vdW-DF2 and vdW-DF2 each relaxed the lowest structure and its references again, with no search of its own (so a looser form may be lower in it) and with the slab scaled to its own lattice, at 510 eV (570 for vdW-DF2). The free adsorbate is in a box, at Γ with 0.01 eV of smearing. The DFT code's cutoffs are the middle of a smooth edge, and its single points have its search for lower electronic states. The slab's runs have no spin."}, "known_errors": {"beyond DFT": "Against 16 measured energies of NH₃ and small organic molecules on Cu, Ag, Au and Pt, RPA erred by 0.12 eV (18%) on average, and missed our marks for changes between like cases; r²SCAN+rVV10 erred by 0.22 eV (31%) in the same cases. In tests of convergence alone, a finer mesh or a higher response cutoff moved the RPA by 0.01 eV (1%) on average.", "the functionals": "Against 16 measured energies of NH₃ and small organic molecules on Cu, Ag, Au and Pt, r²SCAN+rVV10 failed our check. It missed them by 0.22 eV on average (31% of their mean), always binding too strongly, and changes between like cases by 0.22 eV (42%). The other methods' errors in the energies were 11% in rev-vdW-DF2, 34% in vdW-DF2 and 55% in RPBE (4 cases). Against the RPA on its own structures, on Cu, Ru, Mo and TiN, r²SCAN+rVV10 bound molecules more strongly by 0.42 eV on average (44%, in 38 cases), and atoms and radicals by 0.45 eV (12%, in 17). rev-vdW-DF2 did so by 21% and 13%. In 70 random cases, two searches that were at least as thorough as this one differed by over 0.05 eV in five (by up to 1.2 eV, or about 50%), and in a sixth only one of them found a minimum with the molecule whole. So a lower structure is missed in a few per cent or more. In 25 cases, 1.3 to 2 times the area moved the energy by 0.02 eV on average (1%), and 0.19 at most. On ten metallic faces two more held layers moved CO's and O's energies by 0.06 eV on average (2%), and by 0.13 at most."}, "adsorption_energy_eV": {"RPA": -0.74, "r²SCAN+rVV10": -1.11, "rev-vdW-DF2": -0.94, "vdW-DF2": -0.67}, "agreement": "All the methods agree on the sign.", "structure": {"about": "In Å, from the slab's nearest atom, with z along the outward normal.", "cell_ang": [[10.788, 0.0, 0.0], [-5.394, 9.343, 0.0], [0.0, 0.0, 27.0]], "adsorbate": ["C -0.10 -0.02 4.48", "C 0.36 0.22 3.09", "O -0.30 -0.17 2.12", "O 1.49 0.87 3.00", "H 0.72 -0.41 5.09", "H -0.95 -0.71 4.48", "H -0.40 0.93 4.92", "H 1.73 1.00 2.03"], "nearest_atoms_of_the_slab": ["Ru 0.00 0.00 0.00", "Ru 1.36 2.37 -0.06", "Ru 2.73 0.00 -0.06", "Ru -2.72 0.01 -0.06", "Ru -1.35 -2.37 -0.06", "Ru 4.04 2.33 -0.05", "Ru -1.36 2.36 -0.06", "Ru 1.36 -2.36 -0.06", "Ru 1.35 0.78 -2.10", "Ru 2.69 4.67 -0.05"]}, "run_times": ["the RPA on PBEsol's orbitals, in the DFT code, 2 runs (64 to 72 atoms): 193 to 201 s each on one H100.", "the RPA on PBEsol's orbitals, for the free adsorbate, in the DFT code (8 atoms): 24 s on one H100."]}